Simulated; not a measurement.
{"formula": "Tl2CdGeO4", "space_group": "Pmn2_1", "property": "effective masses", "method": {"name": "r²SCAN+rVV10 without spin–orbit coupling or phonons, as the bare bands' conductivity masses, averaged over each edge's carriers at 300 K", "program": "The DFT code and BoltzTraP2 26.3.1", "known_error": "In our tests against HSE06 with spin–orbit coupling, r²SCAN's mean masses were 8% off for the electrons of 12 semiconductors and 13% off for the holes of nine, which were mostly too light."}, "notes": ["The layers lie in the ac plane.", "A carrier's mass is the harmonic mean over directions.", "The distance to the next band is the least at one k-point, among the states within 0.1 eV of the edge.", "Spin–orbit coupling on its heavy atoms can change the masses markedly.", "Coordinates of k are in the reciprocal axes of the conventional cell.", "The remaining notes are on the crystal's structure and ground state.", "The gap of an oxide of Zn, Cd, In or tetravalent Sn in r²SCAN+rVV10 is often half the real one."], "values": {"electron_mass_mₑ": 0.49, "electron_masses_by_direction_mₑ": {"along a": 0.32, "along c": 0.63, "along b": 0.72}, "electron_mass_within_layers_mₑ": 0.42, "electron_density_of_states_mass_mₑ": 0.8, "effective_density_of_conduction_states_at_300_K_per_cm3": 1.8e+19, "conduction_bottom_at": "near k = (0, 0.5, 0.33)", "distance_to_the_next_conduction_band_eV": 0.37, "hole_mass_mₑ": 0.88, "hole_masses_by_direction_mₑ": {"along a": 0.47, "along c": 1.0, "along b": 3.4}, "hole_mass_within_layers_mₑ": 0.64, "hole_density_of_states_mass_mₑ": 1.1, "effective_density_of_valence_states_at_300_K_per_cm3": 3e+19, "valence_top_at": "zone-boundary point k = (0, 0.5, 0)", "distance_to_the_next_valence_band_eV": 0.78}, "structure": {"cell": {"a": 6.787, "b": 8.011, "c": 5.357}, "sites": [["Tl", "4b", 0.2485, 0.1626, 0], ["Cd", "2a", 0, 0.3836, 0.4784], ["Ge", "2a", 0, 0.6156, 0.9773], ["O", "2a", 0, 0.4016, 0.0642], ["O", "2a", 0, 0.632, 0.6476], ["O", "4b", 0.2138, 0.7142, 0.0885]], "relaxed_in": "r²SCAN+rVV10", "starting_structure": "a calculated one from the Alexandria database"}, "ground_state": {"method": "r²SCAN+rVV10", "program": "dft", "energy_above_hull_meV_per_atom": 20, "magnetic_order": "none"}, "run_times": {"this_property": ["r²SCAN+rVV10 single point with band energies, 6 runs (16 atoms, 36 k-points): from 12 s (bands at 42 k-points) to 46 s (bands at 320 k-points) on 16 vCPUs, summing to 2.7 min.", "r²SCAN+rVV10 single point with band energies (16 atoms, 36 k-points, bands at 1 k-point): 25 s on 4 vCPUs (Intel Xeon).", "BoltzTraP2, band interpolation and Boltzmann transport (16 atoms, 3 bands, 665 irreducible k-points): 12 s on 4 vCPUs (Intel Xeon).", "Together these used 46 vCPU-minutes."]}}